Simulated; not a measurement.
{"conductor": "Ru (hcp)", "boundary": "(10-11)[1-210] symmetric tilt boundary", "disorientation_deg": 58, "guest": "C", "series": ["The resistance that guests add to the (10-11)[1-210] symmetric tilt boundary of Ru (hcp)", "The resistance that C adds to conductors' grain boundaries"], "method": "Landauer transmission at zero bias between two semi-infinite perfect crystals, from plane-wave PAW DFT in our DFT code, in r²SCAN, PBEsol and LAK (the meta-GGA of Lebeda, Aschebrock and Kümmel), all on one structure. The junction's potential comes from a slab of 47 atoms, with about 15 Å or more of each crystal, k-points that span 38 Å or more, a Gaussian smearing of 0.1 eV and no search for lower electronic states. Each crystal's potential comes from a bulk run of its own. The plane waves fade out smoothly around 450 eV in r²SCAN, 390 eV in PBEsol and 570 eV in LAK. The conductance per area, G, is averaged over the electrons' energies at 300 K, with the atoms at rest, and is summed over 1,272 inequivalent k-points in r²SCAN, which the program refined. With G₁ and G₂ the perfect crystals' ballistic conductances, the specific resistance is 1/G − (1/G₁ + 1/G₂)/2, a formula that takes the arriving electrons' directions to be randomised. 1 fΩ m² is 10⁻¹⁵ Ω m². Those sizes and methods are of the cell with 7.6 guests per nm². The clean boundary has the same cutoffs, in its own repeat.", "structure_found_by": "The clean boundary is flat, ordered and at 0 K. 1,969 trials on interatomic potentials, ranked by the learned potential PET-MAD, proposed its forms. r²SCAN relaxed the best in a periodic bicrystal, whose boundaries are about 14 Å apart, and this is the lowest that ended soundly, or the simplest that ties with it. It was then set between two perfect crystals at r²SCAN's lattice, which were held at the offset of that bicrystal's grains, and r²SCAN relaxed the 19 Å between them again, in a slab with about 7 Å or more of each. At 1.52 guests per nm², a learned potential proposed the guest's sites, r²SCAN relaxed 12 of them, and the lowest sound one was taken. Each denser cell starts from that site in a smaller repeat, with no new search, so it needn't be the lowest form at its coverage, and whether it would form wasn't calculated. Every cell was relaxed as a bicrystal with guests at one of its two boundaries, whose grains could part and slide, and then between perfect crystals as the clean one was. The guests are an ordered array, and not a random one. The dilute guest had no moment over 0.1 μB, so no cell has spin.", "tests": "On 15 ordered grain boundaries in 11 conductors, 25 Å of each crystal in the slab changed the resistance by at most 0.5%. Relaxing a region about 10 Å thicker around each of those boundaries changed its resistance by at most 2%. As a second code, SIESTA with TBtrans repeated 200 of our smaller ordered boundaries in PBEsol, on the same structures and by the same formula. Of those, 95 had a guest, and 183 were drawn at random. It gave no result on 2 more. Our DFT code's whole resistance differed from SIESTA's by a median 1.3%, and by at most 20%. In seven null tests, in which the guest was the host's own atom in a shaken supercell, the resistance came within 1.5% of the clean boundary's, and our margin for a real change is twice that. Without the refined run, what the guests add in the main method moved by a median 0.2% of the clean boundary's resistance, and by at most 3%, in 51 cells of 19 cases. A null test at copper's coherent twin was then 3.6% off, so without that run the margin is 7% at a boundary that reflects under a tenth.", "lab_check": "We found no usable measurement of what a known amount of an impurity adds to a boundary's resistance. On elemental metals' clean boundaries this method missed its lab check, as in earlier studies, since real polycrystals resisted up to several times as much.", "the_dilute_site": {"about": "In r²SCAN, PBEsol and RPBE, on r²SCAN's structures, scaled to each method's lattice, at a fixed length and at 0 K. A negative energy favours the boundary over the guest's lowest site in the bulk. In 20 tests, twice the area moved such an energy by about 0.04 eV on average (3 to 6% of the mean size), and by 0.2 eV at most. The lab check above isn't of these energies.", "sort": "an added atom", "distance_from_the_boundary's_plane_A": 1.75, "segregation_energy_eV": {"r²SCAN": -0.45, "PBEsol": -0.45, "RPBE": -0.38}}, "by_coverage": [{"guests_per_nm2": 1.52, "guests'_spacing_along_their_rows_and_between_those_A": [8.3, 7.9], "doubts": ["Some of these results are doubtful; see the notes after them."], "results": {"r²SCAN": {"specific_resistance_fOhm_m2": 0.407, "conductance_per_fOhm_m2": 0.9782, "perfect_crystal's_ballistic_conductance_per_fOhm_m2": 1.62, "percent_of_channels_reflected": 39.8, "program's_estimate_of_the_k_sum's_error_in_the_conductance_percent": 0.8}, "PBEsol": {"specific_resistance_fOhm_m2": 0.406, "conductance_per_fOhm_m2": 0.9761, "perfect_crystal's_ballistic_conductance_per_fOhm_m2": 1.62, "percent_of_channels_reflected": 39.6, "program's_estimate_of_the_k_sum's_error_in_the_conductance_percent": 0.8}, "LAK": {"specific_resistance_fOhm_m2": 0.411, "conductance_per_fOhm_m2": 0.9754, "perfect_crystal's_ballistic_conductance_per_fOhm_m2": 1.63, "percent_of_channels_reflected": 40.1, "program's_estimate_of_the_k_sum's_error_in_the_conductance_percent": 0.8}}, "clean_boundary's_specific_resistance_fOhm_m2": {"r²SCAN": 0.284, "PBEsol": 0.283, "LAK": 0.288}, "added_resistance_fOhm_m2": {"r²SCAN": 0.122, "PBEsol": 0.122, "LAK": 0.123}, "added_as_percent_of_the_clean": {"r²SCAN": 43, "PBEsol": 43, "LAK": 43}, "agreement": "All 3 methods with a value have it raise the resistance, by 43%.", "in_r²SCAN": {"guest's_neighbours_within_1.25_times_its_shortest_bonds_A": {"Ru": [1.99, 1.99, 1.99, 2.01, 2.01, 2.31]}, "widening_over_the_clean_boundary_A": 0.06, "grains'_slide_from_the_start_A": 0.02, "largest_change_in_a_distance_under_3.5_A_from_the_start_A": 0.03, "guest's_Bader_charge_e": -0.85}, "notes_on_the_results": {"doubts": ["In r²SCAN and PBEsol and LAK this cell or the clean one lacks the second, refined self-consistent run, so their difference is less sure."]}}, {"guests_per_nm2": 2.53, "guests'_spacing_along_their_rows_and_between_those_A": [6.3, 6.2], "doubts": ["Some of these results are doubtful; see the notes after them."], "results": {"r²SCAN": {"specific_resistance_fOhm_m2": 0.46, "conductance_per_fOhm_m2": 0.9292, "perfect_crystal's_ballistic_conductance_per_fOhm_m2": 1.62, "percent_of_channels_reflected": 42.8, "program's_estimate_of_the_k_sum's_error_in_the_conductance_percent": 0.7}, "PBEsol": {"specific_resistance_fOhm_m2": 0.462, "conductance_per_fOhm_m2": 0.9254, "perfect_crystal's_ballistic_conductance_per_fOhm_m2": 1.62, "percent_of_channels_reflected": 42.7, "program's_estimate_of_the_k_sum's_error_in_the_conductance_percent": 0.7}, "LAK": {"specific_resistance_fOhm_m2": 0.463, "conductance_per_fOhm_m2": 0.9289, "perfect_crystal's_ballistic_conductance_per_fOhm_m2": 1.63, "percent_of_channels_reflected": 43.0, "program's_estimate_of_the_k_sum's_error_in_the_conductance_percent": 0.7}}, "clean_boundary's_specific_resistance_fOhm_m2": {"r²SCAN": 0.284, "PBEsol": 0.283, "LAK": 0.288}, "added_resistance_fOhm_m2": {"r²SCAN": 0.176, "PBEsol": 0.178, "LAK": 0.175}, "added_as_percent_of_the_clean": {"r²SCAN": 62, "PBEsol": 63, "LAK": 61}, "agreement": "All 3 methods with a value have it raise the resistance, by 61% to 63%.", "in_r²SCAN": {"guest's_neighbours_within_1.25_times_its_shortest_bonds_A": {"Ru": [1.94, 1.98, 1.98, 2.04, 2.04]}, "widening_over_the_clean_boundary_A": 0.12, "grains'_slide_from_the_start_A": 0.1, "largest_change_in_a_distance_under_3.5_A_from_the_start_A": 0.18, "guest's_Bader_charge_e": -0.81}, "notes_on_the_results": {"doubts": ["In r²SCAN and PBEsol and LAK this cell or the clean one lacks the second, refined self-consistent run, so their difference is less sure."]}}, {"guests_per_nm2": 7.6, "guests'_spacing_along_their_rows_and_between_those_A": [2.7, 4.9], "doubts": ["Some of these results are doubtful; see the notes after them."], "results": {"r²SCAN": {"specific_resistance_fOhm_m2": 0.672, "conductance_per_fOhm_m2": 0.7761, "perfect_crystal's_ballistic_conductance_per_fOhm_m2": 1.62, "percent_of_channels_reflected": 52.2, "program's_estimate_of_the_k_sum's_error_in_the_conductance_percent": 0.7}, "PBEsol": {"specific_resistance_fOhm_m2": 0.68, "conductance_per_fOhm_m2": 0.7696, "perfect_crystal's_ballistic_conductance_per_fOhm_m2": 1.61, "percent_of_channels_reflected": 52.3, "program's_estimate_of_the_k_sum's_error_in_the_conductance_percent": 0.7}, "LAK": {"specific_resistance_fOhm_m2": 0.671, "conductance_per_fOhm_m2": 0.7776, "perfect_crystal's_ballistic_conductance_per_fOhm_m2": 1.63, "percent_of_channels_reflected": 52.2, "program's_estimate_of_the_k_sum's_error_in_the_conductance_percent": 0.7}}, "clean_boundary's_specific_resistance_fOhm_m2": {"r²SCAN": 0.284, "PBEsol": 0.283, "LAK": 0.288}, "added_resistance_fOhm_m2": {"r²SCAN": 0.388, "PBEsol": 0.397, "LAK": 0.383}, "added_as_percent_of_the_clean": {"r²SCAN": 136, "PBEsol": 140, "LAK": 133}, "agreement": "All 3 methods with a value have it raise the resistance, by 133% to 140%.", "in_r²SCAN": {"guest's_neighbours_within_1.25_times_its_shortest_bonds_A": {"Ru": [1.93, 2.02, 2.02, 2.09, 2.09]}, "widening_over_the_clean_boundary_A": 0.4, "grains'_slide_from_the_start_A": 0.39, "largest_change_in_a_distance_under_3.5_A_from_the_start_A": 0.5, "guest's_Bader_charge_e": -0.74}, "notes_on_the_results": {"doubts": ["From its start at the searched site the grains slid by 0.4 Å, and neighbours' distances changed by up to 0.5 Å. So the boundary has changed its form, and the added resistance includes that.", "In r²SCAN and PBEsol and LAK this cell or the clean one lacks the second, refined self-consistent run, so their difference is less sure."]}}], "the_boundary": {"about": "In r²SCAN, for the clean boundary in the periodic bicrystal. A bond joins atoms within 3.24 Å. An atom is disturbed if its neighbours lie, as a root mean square, over a tenth of the shortest bond from their places in either grain.", "lattice_constants_A": [2.704, 2.704, 4.262], "energy_J_m2": 0.591, "excess_volume_A3_per_A2": 0.06, "repeat's_area_A2": 13.2, "the_boundary's_plane_is": "a mirror", "disturbed_atoms_per_nm2": 15.2, "net_bonds_missing_per_nm2": 0.0, "shortest_distances_A": {"bicrystal": {"Ru–Ru": 2.53}, "bulk": {"Ru–Ru": 2.64}}}, "structure_at_7.6_guests_per_nm2": {"guest's_place_among_the_atoms_between_counted_from_0": 8, "repeat_in_the_plane_A": [[2.7041, 0.0, 0.0], [-1.352, 4.8633, 0.0]], "lower_crystal": {"fills_the_heights_below_A": 5.139, "vectors_A": [[-2.7041, 0.0, 0.0], [-1.3521, -4.8633, 0.0], [1.352, 1.1277, 2.0524]], "atoms_A": [["Ru", -2.031, 5.609, 6.337], ["Ru", -0.679, 4.117, 8.047]]}, "atoms_between_A": [["Ru", 0.673, 2.991, 5.994], ["Ru", 2.025, 0.749, 6.334], ["Ru", -0.679, 4.128, 8.043], ["Ru", 0.673, 1.884, 8.399], ["Ru", 2.025, 0.373, 10.077], ["Ru", -0.679, 3.025, 10.414], ["Ru", 0.673, 1.506, 12.111], ["Ru", 0.673, 4.122, 12.745], ["C", -0.679, 2.586, 13.163], ["Ru", 0.673, 0.716, 14.654], ["Ru", -0.679, 2.991, 15.054], ["Ru", 0.673, 4.558, 16.698], ["Ru", 0.673, 1.929, 17.059], ["Ru", -0.679, 3.403, 18.783], ["Ru", 2.025, 0.772, 19.115], ["Ru", 0.673, 2.273, 20.821], ["Ru", -0.679, 4.521, 21.162], ["Ru", 2.025, 1.144, 22.874], ["Ru", 0.673, 3.388, 23.219]], "upper_crystal": {"fills_the_heights_above_A": 24.071, "vectors_A": [[2.7041, 0.0, 0.0], [1.3521, 4.8633, 0.0], [-1.352, -1.1277, 2.0524]], "atoms_A": [["Ru", -0.679, 4.513, 21.164], ["Ru", -2.031, 6.005, 22.874]]}}, "run_times": ["r²SCAN relaxation between two leads, in our DFT code, 2 runs (30 to 31 atoms): 27 to 75 s each on 16 vCPUs (AMD EPYC).", "r²SCAN relaxation of a bicrystal and its third vector, in our DFT code, 4 runs (84 to 141 atoms): 11 to 20 s each on one H200.", "r²SCAN relaxation between two leads, in our DFT code, 2 runs (91 to 151 atoms): 12 to 15 s each on one H200.", "r²SCAN transmission in our DFT code, 2 runs (139 to 231 atoms): 1,830 to 3,395 s each on 32 vCPUs (AMD EPYC, Intel Xeon).", "PBEsol transmission in our DFT code, 2 runs (139 to 231 atoms): 4,218 to 5,352 s each on 32 vCPUs (Intel Xeon).", "LAK transmission in our DFT code, 2 runs (139 to 231 atoms): 2,160 to 5,732 s each on 32 vCPUs (AMD EPYC, Intel Xeon).", "r²SCAN transmission in our DFT code, 2 runs (46 to 47 atoms): 551 to 617 s each on 16 vCPUs (AMD EPYC, Intel Xeon).", "PBEsol transmission in our DFT code, 2 runs (46 to 47 atoms): 378 to 509 s each on 16 vCPUs (AMD EPYC, Intel Xeon).", "LAK transmission in our DFT code, 2 runs (46 to 47 atoms): 578 to 641 s each on 16 vCPUs (AMD EPYC, Intel Xeon).", "r²SCAN relaxation of a bicrystal and its third vector, in our DFT code, 2 runs (28 to 29 atoms): 25 to 94 s each on 16 vCPUs (AMD EPYC)."]}